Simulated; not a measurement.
{"formula": "BaN", "space_group": "C2/m", "property": "magnetic ground state among collinear orders", "method": {"name": "r²SCAN+rVV10", "program": "dft", "known_error": "On metals with no moment on V to Ni or in an f shell in our tests, it told rightly whether a magnet has a net moment or is an antiferromagnet in 4 of 7, gave moments to 7 of 18 that have no magnetic order, and made weak magnets' moments several times too large. Its competing phases and elements may have used any of our builds. Put on one zero, their energies agreed within 0.13 meV per atom in nine of ten, but about one magnetic run in fifty ended in another state."}, "caution": "Some of these results are doubtful; see the notes after them.", "structure": {"cell": {"a": 7.99, "b": 4.017, "c": 8.07, "beta": 114.69}, "sites": [["Ba", "4i", 0.2268, 0, 0.2018], ["N", "4i", 0.4481, 0, 0.045]], "relaxed_in": "r²SCAN+rVV10", "starting_structure": "a calculated one from the Alexandria database"}, "values": {"magnetic_order": "ferromagnetic", "kind_of_order_is_decided_in_this_method": false, "net_moment_μB_per_formula_unit": 0.31, "magnetisation_T": 0.062, "spin_polarisation_at_fermi_level_percent": -27, "list_of_orders": [{"order": "parallel spins", "energy_meV_per_magnetic_atom": 0}, {"order": "no moments", "energy_meV_per_magnetic_atom": 5.5}]}, "ground_state": {"method": "r²SCAN+rVV10", "program": "dft", "energy_above_hull_meV_per_atom": 63}, "notes_on_the_results": {"notes": ["By their coarse meshes of k-points, the list's energies can be several meV off.", "The polarisation is averaged over about 0.1 eV, and is negative since it favours the minority spin.", "The crystal's relaxation began in space group P-1 with 4 atoms in the primitive cell, and ended within 0.03 Å of the higher symmetry of space group C2/m.", "Another structure of this formula, one built by analogy with a form of SrN, in space group C2/m too but with its atoms arranged differently, lies 41 meV per atom below the crystal.", "The magnetic order is undecided, since no order with opposed spins was tried. The values are for parallel spins. The moment lies between the atoms. DFT often gives a metal weak moments that the real one lacks, so this one's may not be real.", "This is the lowest state found from two collinear starts. The list's distances and energies, per Ba, are from rougher runs with fewer k-points, on the structure relaxed from parallel spins. With the two compared states relaxed and with the full k-points, the best other state lies 1.3 meV per Ba higher. Most of the moment lies outside the spheres of the atoms that count as magnetic, so these energies aren't couplings between those atoms' spins."]}}